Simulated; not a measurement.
{"formula": "K3Tl3CaBr8", "space_group": "R-3m", "property": "electric field gradients and quadrupole couplings", "method": {"name": "r²SCAN+rVV10", "program": "dft", "known_error": "In our tests on 74 crystals, 83 quadrupole couplings of various elements lay typically 10% from the measured ones, and within 25% four times in five, though small ones can be far off."}, "notes": ["The gradients are for atoms at rest. Vzz is the tensor's principal value of largest size. A coupling is the size of eQVzz/h, for the isotope's tabulated quadrupole moment Q (Stone, IAEA, INDC(NDS)-0833, 2021). A site's number counts its element's sites in the structure's order.", "Spin–orbit coupling is left out, which can move the gradients at and beside Tl. In our tests it moved some heavy elements' by next to nothing, and Bi's in Bi₂Se₃ by over half.", "We haven't compared a gradient at Tl with measurement, so the known error doesn't cover it.", "The remaining notes are on the crystal's structure and ground state.", "Without spin–orbit coupling, the gap in r²SCAN+rVV10 of a halide of Tl or Pb is typically about 10% too narrow.", "With spin–orbit coupling a gap in r²SCAN+rVV10 is usually too narrow, so it needn't be nearer the real one than the gap without."], "structure": {"cell": {"a": 9.211, "c": 22.836}, "sites": [["K", "9d", 0.5, 0, 0.5], ["Tl", "9e", 0.5, 0, 0], ["Ca", "3b", 0, 0, 0.5], ["Br", "6c", 0, 0, 0.2474], ["Br", "18h", 0.1496, 0.8504, 0.573]], "relaxed_in": "r²SCAN+rVV10", "starting_structure": "a calculated one from the Alexandria database"}, "values": {"sites": {"K": {"Vzz_1e21_V_per_m2": 0.75, "asymmetry": 0.55, "isotope": "39K", "quadrupole_coupling_size_MHz": 1.09, "highest_NQR_line_MHz": 0.57}, "Tl": {"Vzz_1e21_V_per_m2": 4.45, "asymmetry": 0.7}, "Ca": {"Vzz_1e21_V_per_m2": 0.031, "asymmetry": 0.0, "isotope": "43Ca", "quadrupole_coupling_size_MHz": 0.031, "highest_NQR_line_MHz": 0.007}, "Br1": {"Vzz_1e21_V_per_m2": 0.66, "asymmetry": 0.0, "Vzz_axis": "along c", "isotope": "79Br", "quadrupole_coupling_size_MHz": 4.95, "highest_NQR_line_MHz": 2.48}, "Br2": {"Vzz_1e21_V_per_m2": 1.0, "asymmetry": 0.31, "Vzz_axis": "at 34° to its shortest bond (to Ca)", "isotope": "79Br", "quadrupole_coupling_size_MHz": 7.5, "highest_NQR_line_MHz": 3.81}}}, "ground_state": {"method": "r²SCAN+rVV10", "program": "dft", "energy_above_hull_meV_per_atom": 30, "magnetic_order": "none"}, "notes_on_the_results": {"notes": ["By Löwdin's projections, Br1's p orbital along the axis of Vzz holds 1.86 electrons, and the two across it 1.86 each on average; Br2's p orbital along the axis of Vzz holds 1.84 electrons, and the two across it 1.86 each on average. These counts move charge from anions to cations, so they compare only between sites with like neighbours, and to about 0.03 electron. In our tests an imbalance of under 0.2 electron followed the gradient poorly."]}, "run_times": {"this_property": ["r²SCAN+rVV10 single point with electric field gradients (15 atoms, 4×4×4 k-mesh): 29 s on 4 vCPUs (Intel Xeon).", "r²SCAN+rVV10 single point (15 atoms, 4×4×4 k-mesh): 20 s on 4 vCPUs (AMD EPYC).", "Together these used 3.3 vCPU-minutes."]}}